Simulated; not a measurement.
{"material": "amorphous Ti₀.₉Ta₀.₁O₂.₀₅ on InAlAs₂", "family": "amorphous insulators on silicon, germanium and other cubic channels", "design": {"channel": "InAlAs2", "host": "Ti", "guest": "Ta", "share": 0.1, "nitrogen": 0}, "what": "one periodic stack of amorphous Ti₀.₉Ta₀.₁O₂.₀₅ and InAlAs₂(001), with two interfaces", "formula": "Al24In24Ta4Ti40As40O102", "method": "A stack is periodic, with two abrupt interfaces on InAlAs₂(001), and has no native oxide, interlayer, hydrogen or fixed charge. Both of the channel's faces end in Al and In. The insulator has just enough extra anions to take the electrons of the faces' cut bonds. The channel is an unstrained, ordered cell of eight atoms, and not a random alloy. The insulator was melted and quenched between the faces by the learned potential PET-MAD, with every mass set to 25 u, under restraints that keep the channel whole, its back bonds free of anions, the anions apart and the film unpolarised. Then r²SCAN relaxed it for up to about eight steps at one k-point, with the channel's inner planes held, and lined up the two sides by the potentials at their atoms. The insulator's edges are medians over 6 cells of the glass alone, which PET-MAD quenched and r²SCAN relaxed. They are from PBE0 with 1/ε∞ of exact exchange, in one snapshot of PET-MAD's zero-point and 300 K vibrations. The channel's edges are HSE06's at r²SCAN's lattice, with the valence edge raised as spin–orbit coupling raises r²SCAN's. The code is our DFT code, but for the channel's lattice and spin–orbit shift and the glass's ε∞, which are VASP's.", "check_against_measurements": {"summary": "This method failed its check, against internal photoemission from one group on 12 channels and photoemission from seven groups on silicon. Between channels, a change in the insulator's conduction edge over the channel's valence edge was 0.68 eV off (root mean square), where 0.5 was allowed and predicting no change gives 0.70. A change of insulator was 0.69 eV off for electrons, against 0.64, and 0.87 for holes, against 0.92. Without silica, both were about twice as far off as predicting no change. Against internal photoemission, the conduction edges of insulators other than silica lay 0.5 eV too low on silicon, on average, and 0.5 eV too high on germanium. Barriers for holes were 0.7 eV too high on average, and Al₂O₃'s and HfO₂'s on silicon 0.9 to 2.3 eV too high. Nine of the alloy channels weren't compared, SiGe among them. The channel's gap, which the barrier for electrons subtracts, is unchecked, as are the density, the permittivity and the bonds.", "properties": {}}, "caveats": ["The potential feels no long-range field, and it sets where the ions near the interface end up, and so the interface's dipole. Melting eight pairs again in r²SCAN moved their mean barriers by up to 0.7 eV, and the standard errors leave that out.", "A stack has a gap if r²SCAN gives it over 0.3 eV at its one k-point. The others are averaged in, and the mean is unsound if they are the majority.", "By our own rule, a cell is partly crystallised if its cations' strongest Bragg peak is over half a perfect crystal's. Glassy ones have 0.15 to 0.4 of it, and some lie between.", "The hybrid's gaps of these glasses can miss those of real films by about 2 eV either way. Silica's is 9.9 eV against a measured 8.9 (Afanas'ev and Stesmans, 2000)."], "this_stack": {"electron_barrier_ev": 0.221, "hole_barrier_ev": 3.07, "r2scan_gap_at_one_k_point_ev": 1.161}, "mean_of_all_stacks": {"electron_barrier_ev": 0.336, "hole_barrier_ev": 2.956, "percent_with_a_gap": 100.0}, "partly_crystallised": false, "strongest_bragg_peak_of_the_cations": 0.269, "mean_atom_of_the_channel_faces": {"bonds_to_insulator_anions": 2.188, "bonds_to_insulator_cations": 0.438, "bonds_along_the_face": 0.0, "share_with_under_four_bonds": 0.062}, "largest_force_left_ev_angstrom": 0.167, "quench_ps": 13.8, "structure_from_learned_potential": {"lattice_angstrom": [[11.771, 0.0, 0.0], [0.0, 11.771, 0.0], [0.0, 0.0, 31.896]], "sites_fractional": [["Al", 0.0369, 0.0078, 0.4617], ["In", 0.2273, 0.2367, 0.4646], ["Al", 0.9819, 0.4997, 0.4678], ["In", 0.2748, 0.7843, 0.4609], ["Al", 0.4834, 0.9913, 0.4513], ["In", 0.7785, 0.2869, 0.4628], ["Al", 0.5079, 0.4981, 0.4561], ["In", 0.7046, 0.7249, 0.4559], ["As", 0.1075, 0.3792, 0.4183], ["As", 0.38, 0.1386, 0.4151], ["As", 0.1196, 0.8734, 0.4123], ["As", 0.3856, 0.6318, 0.4152], ["As", 0.6222, 0.3726, 0.4123], ["As", 0.899, 0.1311, 0.4208], ["As", 0.6114, 0.8767, 0.4076], ["As", 0.8816, 0.6331, 0.418], ["Al", 0.0028, 0.2533, 0.3702], ["In", 0.2526, 0.0044, 0.3679], ["Al", 0.9975, 0.75, 0.3691], ["In", 0.2483, 0.4991, 0.3715], ["Al", 0.5031, 0.2532, 0.3683], ["In", 0.7615, 0.0089, 0.371], ["Al", 0.4965, 0.748, 0.3663], ["In", 0.7546, 0.5047, 0.3689], ["As", 0.1142, 0.125, 0.3229], ["As", 0.3858, 0.375, 0.3229], ["As", 0.1142, 0.625, 0.3229], ["As", 0.3858, 0.875, 0.3229], ["As", 0.6142, 0.125, 0.3229], ["As", 0.8858, 0.375, 0.3229], ["As", 0.6142, 0.625, 0.3229], ["As", 0.8858, 0.875, 0.3229], ["Al", 0.0, 0.0, 0.2768], ["In", 0.25, 0.25, 0.2768], ["Al", 0.0, 0.5, 0.2768], ["In", 0.25, 0.75, 0.2768], ["Al", 0.5, 0.0, 0.2768], ["In", 0.75, 0.25, 0.2768], ["Al", 0.5, 0.5, 0.2768], ["In", 0.75, 0.75, 0.2768], ["As", 0.1142, 0.375, 0.2306], ["As", 0.3858, 0.125, 0.2306], ["As", 0.1142, 0.875, 0.2306], ["As", 0.3858, 0.625, 0.2306], ["As", 0.6142, 0.375, 0.2306], ["As", 0.8858, 0.125, 0.2306], ["As", 0.6142, 0.875, 0.2306], ["As", 0.8858, 0.625, 0.2306], ["Al", 0.0, 0.25, 0.1845], ["In", 0.25, 0.0, 0.1845], ["Al", 0.0, 0.75, 0.1845], ["In", 0.25, 0.5, 0.1845], ["Al", 0.5, 0.25, 0.1845], ["In", 0.75, 0.0, 0.1845], ["Al", 0.5, 0.75, 0.1845], ["In", 0.75, 0.5, 0.1845], ["As", 0.1142, 0.125, 0.1384], ["As", 0.3858, 0.375, 0.1384], ["As", 0.1142, 0.625, 0.1384], ["As", 0.3858, 0.875, 0.1384], ["As", 0.6142, 0.125, 0.1384], ["As", 0.8858, 0.375, 0.1384], ["As", 0.6142, 0.625, 0.1384], ["As", 0.8858, 0.875, 0.1384], ["Al", 0.9959, 0.0023, 0.0933], ["In", 0.2483, 0.2537, 0.0924], ["Al", 0.9895, 0.5111, 0.0933], ["In", 0.2481, 0.7493, 0.091], ["Al", 0.4991, 0.0019, 0.0931], ["In", 0.7346, 0.2677, 0.0938], ["Al", 0.5044, 0.5012, 0.0901], ["In", 0.7498, 0.7483, 0.0886], ["As", 0.1005, 0.3777, 0.0512], ["As", 0.3942, 0.1395, 0.0466], ["As", 0.1001, 0.8727, 0.0456], ["As", 0.3868, 0.6273, 0.0439], ["As", 0.6045, 0.3743, 0.0415], ["As", 0.8769, 0.1352, 0.0524], ["As", 0.5941, 0.8671, 0.0478], ["As", 0.8958, 0.6326, 0.0422], ["Al", 0.9725, 0.2682, 0.0057], ["In", 0.2581, 0.9938, 0.0147], ["Al", 0.0318, 0.7555, 0.9831], ["In", 0.2309, 0.5035, 0.0072], ["Al", 0.4868, 0.2135, 0.9799], ["In", 0.7134, 0.0285, 0.0183], ["Al", 0.4609, 0.7572, 0.9853], ["In", 0.7701, 0.4829, 0.0027], ["O", 0.8998, 0.628, 0.7311], ["Ti", 0.1465, 0.985, 0.54], ["Ta", 0.5999, 0.349, 0.6857], ["O", 0.5043, 0.5691, 0.9011], ["Ta", 0.3867, 0.7741, 0.6881], ["O", 0.6003, 0.5896, 0.4838], ["O", 0.975, 0.802, 0.6684], ["O", 0.4136, 0.4001, 0.8665], ["O", 0.3518, 0.1067, 0.7419], ["O", 0.0833, 0.0304, 0.6435], ["O", 0.6247, 0.8585, 0.8094], ["O", 0.7326, 0.6636, 0.6714], ["O", 0.4766, 0.3435, 0.9535], ["O", 0.2559, 0.373, 0.6699], ["Ti", 0.6089, 0.8592, 0.7534], ["O", 0.6506, 0.2927, 0.5911], ["Ti", 0.1851, 0.8649, 0.7529], ["O", 0.2629, 0.7488, 0.7237], ["Ti", 0.6438, 0.9493, 0.626], ["O", 0.3298, 0.1219, 0.6575], ["O", 0.9131, 0.9036, 0.5905], ["O", 0.9026, 0.7852, 0.9577], ["Ti", 0.0264, 0.1971, 0.6227], ["O", 0.5975, 0.4426, 0.7339], ["O", 0.3898, 0.7277, 0.8432], ["O", 0.1606, 0.0699, 0.4876], ["O", 0.9703, 0.2068, 0.8184], ["O", 0.3805, 0.3331, 0.5824], ["Ti", 0.3874, 0.963, 0.9291], ["O", 0.4523, 0.7427, 0.5457], ["Ti", 0.7808, 0.2172, 0.617], ["O", 0.2567, 0.5636, 0.543], ["O", 0.2724, 0.9364, 0.7978], ["O", 0.8045, 0.9141, 0.8764], ["O", 0.0298, 0.3158, 0.6614], ["O", 0.1825, 0.6742, 0.8783], ["O", 0.6446, 0.142, 0.8833], ["Ti", 0.5239, 0.8746, 0.5272], ["Ti", 0.1194, 0.9436, 0.9052], ["Ti", 0.8352, 0.2836, 0.816], ["O", 0.7454, 0.1575, 0.8031], ["Ti", 0.8358, 0.7431, 0.6994], ["O", 0.2295, 0.2042, 0.8123], ["Ti", 0.5616, 0.6368, 0.5409], ["O", 0.1884, 0.9607, 0.7092], ["O", 0.3574, 0.721, 0.9454], ["Ti", 0.2279, 0.9826, 0.6522], ["O", 0.8815, 0.4087, 0.4847], ["O", 0.7928, 0.0341, 0.5081], ["O", 0.7538, 0.0797, 0.5853], ["O", 0.0344, 0.2809, 0.9046], ["O", 0.8342, 0.3428, 0.8694], ["Ti", 0.1158, 0.4294, 0.6816], ["Ti", 0.9238, 0.953, 0.6435], ["Ti", 0.3292, 0.0888, 0.7955], ["O", 0.3972, 0.9009, 0.9822], ["O", 0.4997, 0.7669, 0.73], ["O", 0.2727, 0.5081, 0.9392], ["O", 0.8592, 0.4032, 0.7804], ["O", 0.6452, 0.7882, 0.5144], ["O", 0.0181, 0.598, 0.8113], ["Ti", 0.3084, 0.2688, 0.6322], ["Ti", 0.61, 0.0582, 0.9281], ["O", 0.4073, 0.4259, 0.4845], ["O", 0.5558, 0.9939, 0.735], ["O", 0.2838, 0.9114, 0.8867], ["Ti", 0.9205, 0.3922, 0.9129], ["Ti", 0.7388, 0.8071, 0.8445], ["O", 0.2516, 0.2861, 0.8879], ["O", 0.4678, 0.1097, 0.8188], ["O", 0.749, 0.5125, 0.9383], ["O", 0.5623, 0.0221, 0.4957], ["Ti", 0.5297, 0.416, 0.7849], ["O", 0.8627, 0.7579, 0.8165], ["O", 0.5902, 0.7006, 0.9674], ["O", 0.5782, 0.819, 0.6416], ["O", 0.4773, 0.3027, 0.6485], ["O", 0.5231, 0.5533, 0.8097], ["O", 0.03, 0.0886, 0.5633], ["O", 0.1103, 0.5769, 0.6608], ["O", 0.5922, 0.4784, 0.6436], ["Ti", 0.0963, 0.2274, 0.8479], ["Ti", 0.6009, 0.6566, 0.6406], ["O", 0.4067, 0.8902, 0.4806], ["O", 0.5286, 0.93, 0.911], ["O", 0.6215, 0.1468, 0.9789], ["O", 0.2731, 0.5234, 0.8339], ["Ti", 0.1124, 0.5392, 0.8519], ["O", 0.5764, 0.9621, 0.571], ["O", 0.6719, 0.2292, 0.5098], ["O", 0.229, 0.0418, 0.9484], ["Ti", 0.2208, 0.6741, 0.935], ["O", 0.4412, 0.6532, 0.6555], ["O", 0.2351, 0.987, 0.5827], ["O", 0.737, 0.2884, 0.6694], ["O", 0.5398, 0.2224, 0.7177], ["O", 0.9931, 0.9386, 0.5086], ["Ti", 0.8595, 0.9098, 0.9296], ["O", 0.6499, 0.6509, 0.5874], ["O", 0.2698, 0.2849, 0.9649], ["O", 0.1765, 0.2302, 0.6083], ["O", 0.0127, 0.5079, 0.8953], ["O", 0.6952, 0.7019, 0.8812], ["Ti", 0.5328, 0.3849, 0.5987], ["O", 0.6149, 0.3236, 0.8183], ["Ti", 0.6098, 0.1711, 0.8291], ["O", 0.073, 0.8679, 0.8567], ["O", 0.0647, 0.1822, 0.9786], ["O", 0.0753, 0.7011, 0.5883], ["Ti", 0.1005, 0.7213, 0.6429], ["O", 0.395, 0.9318, 0.6773], ["Ti", 0.2612, 0.8029, 0.8423], ["O", 0.9876, 0.9926, 0.9294], ["Ti", 0.3548, 0.3801, 0.9237], ["O", 0.2277, 0.3255, 0.5191], ["Ti", 0.9014, 0.0092, 0.5491], ["O", 0.1753, 0.7442, 0.7993], ["O", 0.1882, 0.81, 0.5193], ["Ti", 0.0153, 0.7811, 0.8119], ["O", 0.1211, 0.3861, 0.8336], ["O", 0.7797, 0.9144, 0.6573], ["Ta", 0.1676, 0.194, 0.935], ["Ti", 0.1422, 0.6645, 0.5379], ["O", 0.7376, 0.982, 0.9534], ["O", 0.2296, 0.8139, 0.6457], ["Ti", 0.3314, 0.4257, 0.5341], ["O", 0.0695, 0.4518, 0.7362], ["O", 0.8986, 0.36, 0.9716], ["Ti", 0.6679, 0.094, 0.5314], ["O", 0.5008, 0.4986, 0.5577], ["O", 0.7512, 0.8234, 0.7354], ["O", 0.1317, 0.8181, 0.9434], ["O", 0.906, 0.2705, 0.5939], ["Ta", 0.4679, 0.0863, 0.6981], ["O", 0.8928, 0.113, 0.6458], ["O", 0.0291, 0.8637, 0.7649], ["Ti", 0.4269, 0.5746, 0.8527], ["O", 0.1344, 0.0993, 0.8807], ["O", 0.4467, 0.1096, 0.9385], ["O", 0.1231, 0.6341, 0.9803], ["O", 0.5781, 0.0653, 0.6527], ["Ti", 0.956, 0.5172, 0.7644], ["Ti", 0.2934, 0.3627, 0.8309], ["O", 0.3862, 0.3605, 0.784], ["O", 0.0534, 0.5957, 0.4998], ["Ti", 0.6393, 0.6166, 0.924]]}, "structure_after_r2scan": {"lattice_angstrom": [[11.771, 0.0, 0.0], [0.0, 11.771, 0.0], [0.0, 0.0, 31.896]], "sites_fractional": [["Al", 0.0449, 0.9993, 0.4602], ["In", 0.2307, 0.23, 0.4639], ["Al", 0.9854, 0.4949, 0.4665], ["In", 0.277, 0.774, 0.4598], ["Al", 0.4841, 0.9826, 0.4547], ["In", 0.7894, 0.284, 0.4603], ["Al", 0.5081, 0.4884, 0.4546], ["In", 0.7061, 0.7167, 0.4551], ["As", 0.1102, 0.3734, 0.4184], ["As", 0.3853, 0.1325, 0.4168], ["As", 0.1249, 0.8662, 0.4112], ["As", 0.3879, 0.6248, 0.4146], ["As", 0.6261, 0.365, 0.4122], ["As", 0.9052, 0.1246, 0.4206], ["As", 0.6133, 0.8743, 0.4095], ["As", 0.8838, 0.6297, 0.4179], ["Al", 0.0034, 0.251, 0.3697], ["In", 0.2543, 0.0046, 0.3679], ["Al", 0.9968, 0.7482, 0.3684], ["In", 0.2468, 0.4965, 0.3708], ["Al", 0.5026, 0.2507, 0.3681], ["In", 0.7606, 0.0071, 0.371], ["Al", 0.4974, 0.7485, 0.3666], ["In", 0.7532, 0.503, 0.3686], ["As", 0.1142, 0.125, 0.3229], ["As", 0.3858, 0.375, 0.3229], ["As", 0.1142, 0.625, 0.3229], ["As", 0.3858, 0.875, 0.3229], ["As", 0.6142, 0.125, 0.3229], ["As", 0.8858, 0.375, 0.3229], ["As", 0.6142, 0.625, 0.3229], ["As", 0.8858, 0.875, 0.3229], ["Al", 0.0, 0.0, 0.2768], ["In", 0.25, 0.25, 0.2768], ["Al", 0.0, 0.5, 0.2768], ["In", 0.25, 0.75, 0.2768], ["Al", 0.5, 0.0, 0.2768], ["In", 0.75, 0.25, 0.2768], ["Al", 0.5, 0.5, 0.2768], ["In", 0.75, 0.75, 0.2768], ["As", 0.1142, 0.375, 0.2306], ["As", 0.3858, 0.125, 0.2306], ["As", 0.1142, 0.875, 0.2306], ["As", 0.3858, 0.625, 0.2306], ["As", 0.6142, 0.375, 0.2306], ["As", 0.8858, 0.125, 0.2306], ["As", 0.6142, 0.875, 0.2306], ["As", 0.8858, 0.625, 0.2306], ["Al", 0.0, 0.25, 0.1845], ["In", 0.25, 0.0, 0.1845], ["Al", 0.0, 0.75, 0.1845], ["In", 0.25, 0.5, 0.1845], ["Al", 0.5, 0.25, 0.1845], ["In", 0.75, 0.0, 0.1845], ["Al", 0.5, 0.75, 0.1845], ["In", 0.75, 0.5, 0.1845], ["As", 0.1142, 0.125, 0.1384], ["As", 0.3858, 0.375, 0.1384], ["As", 0.1142, 0.625, 0.1384], ["As", 0.3858, 0.875, 0.1384], ["As", 0.6142, 0.125, 0.1384], ["As", 0.8858, 0.375, 0.1384], ["As", 0.6142, 0.625, 0.1384], ["As", 0.8858, 0.875, 0.1384], ["Al", 0.9966, 0.0011, 0.0921], ["In", 0.2517, 0.2489, 0.0925], ["Al", 0.9919, 0.508, 0.0928], ["In", 0.2484, 0.749, 0.0918], ["Al", 0.5014, 0.9985, 0.0928], ["In", 0.7389, 0.264, 0.093], ["Al", 0.5068, 0.4975, 0.0913], ["In", 0.7519, 0.748, 0.0896], ["As", 0.1032, 0.3721, 0.0508], ["As", 0.3964, 0.1347, 0.0465], ["As", 0.1, 0.8662, 0.0445], ["As", 0.3883, 0.6249, 0.0458], ["As", 0.5999, 0.3669, 0.0421], ["As", 0.8825, 0.1358, 0.0486], ["As", 0.5986, 0.8637, 0.0471], ["As", 0.8977, 0.6323, 0.0417], ["Al", 0.9889, 0.2621, 0.0013], ["In", 0.2605, 0.9875, 0.0151], ["Al", 0.0359, 0.7481, 0.9818], ["In", 0.2355, 0.5001, 0.009], ["Al", 0.4627, 0.2014, 0.9739], ["In", 0.7122, 0.0301, 0.0174], ["Al", 0.4586, 0.7508, 0.9876], ["In", 0.7564, 0.49, 0.0071], ["O", 0.9143, 0.603, 0.7279], ["Ti", 0.1528, 0.9678, 0.5381], ["Ta", 0.6128, 0.3213, 0.6834], ["O", 0.4887, 0.5472, 0.9032], ["Ta", 0.4056, 0.7466, 0.6842], ["O", 0.6011, 0.5779, 0.4829], ["O", 0.9887, 0.7749, 0.6661], ["O", 0.4396, 0.3802, 0.8614], ["O", 0.3651, 0.0863, 0.7386], ["O", 0.0914, 0.0033, 0.6425], ["O", 0.6375, 0.8287, 0.8067], ["O", 0.747, 0.6336, 0.6678], ["O", 0.4979, 0.3323, 0.9483], ["O", 0.2675, 0.3455, 0.668], ["Ti", 0.6196, 0.8283, 0.7512], ["O", 0.658, 0.2637, 0.5886], ["Ti", 0.2011, 0.8408, 0.7486], ["O", 0.2787, 0.7249, 0.7197], ["Ti", 0.6511, 0.9097, 0.6283], ["O", 0.3462, 0.096, 0.6537], ["O", 0.923, 0.8781, 0.588], ["O", 0.9058, 0.7864, 0.9582], ["Ti", 0.0376, 0.1674, 0.6213], ["O", 0.6114, 0.4179, 0.7305], ["O", 0.4056, 0.7114, 0.8404], ["O", 0.1677, 0.0589, 0.4883], ["O", 0.9901, 0.1884, 0.8156], ["O", 0.3883, 0.3126, 0.5803], ["Ti", 0.3942, 0.943, 0.9282], ["O", 0.4541, 0.7234, 0.5473], ["Ti", 0.7938, 0.1938, 0.6148], ["O", 0.2658, 0.5509, 0.543], ["O", 0.2889, 0.9146, 0.794], ["O", 0.7989, 0.8892, 0.8771], ["O", 0.0428, 0.2844, 0.6612], ["O", 0.1983, 0.655, 0.8758], ["O", 0.6472, 0.1349, 0.8828], ["Ti", 0.5239, 0.857, 0.5293], ["Ti", 0.1287, 0.9266, 0.9017], ["Ti", 0.8514, 0.2619, 0.8149], ["O", 0.7658, 0.1293, 0.8063], ["Ti", 0.8474, 0.7164, 0.6958], ["O", 0.2545, 0.1849, 0.8104], ["Ti", 0.5652, 0.6207, 0.5397], ["O", 0.2024, 0.9362, 0.7058], ["O", 0.3554, 0.7121, 0.9473], ["Ti", 0.243, 0.9559, 0.6472], ["O", 0.8839, 0.4077, 0.4856], ["O", 0.7943, 0.9978, 0.5052], ["O", 0.774, 0.0633, 0.5795], ["O", 0.0606, 0.2599, 0.9002], ["O", 0.8519, 0.3215, 0.8674], ["Ti", 0.1277, 0.4011, 0.6795], ["Ti", 0.9371, 0.9259, 0.6409], ["Ti", 0.3484, 0.0658, 0.7924], ["O", 0.399, 0.8933, 0.9832], ["O", 0.5084, 0.7356, 0.7295], ["O", 0.2791, 0.4904, 0.9415], ["O", 0.8745, 0.3822, 0.7788], ["O", 0.6429, 0.7722, 0.5142], ["O", 0.0342, 0.5759, 0.8074], ["Ti", 0.3197, 0.2438, 0.6293], ["Ti", 0.6108, 0.0496, 0.9276], ["O", 0.4097, 0.4132, 0.4835], ["O", 0.5633, 0.9629, 0.7327], ["O", 0.295, 0.8911, 0.8846], ["Ti", 0.9502, 0.3672, 0.9087], ["Ti", 0.7482, 0.7784, 0.8435], ["O", 0.275, 0.2778, 0.8867], ["O", 0.4878, 0.0861, 0.8142], ["O", 0.7283, 0.5095, 0.9437], ["O", 0.5544, 0.0125, 0.5017], ["Ti", 0.5517, 0.3987, 0.7834], ["O", 0.8789, 0.7361, 0.8177], ["O", 0.5845, 0.6958, 0.9668], ["O", 0.5779, 0.7871, 0.6485], ["O", 0.4869, 0.2821, 0.6464], ["O", 0.5474, 0.5358, 0.8085], ["O", 0.0346, 0.066, 0.5629], ["O", 0.1211, 0.5489, 0.6584], ["O", 0.6088, 0.4518, 0.6401], ["Ti", 0.1177, 0.2083, 0.8438], ["Ti", 0.6117, 0.621, 0.6391], ["O", 0.4089, 0.8764, 0.4822], ["O", 0.54, 0.9132, 0.9139], ["O", 0.6012, 0.1322, 0.9786], ["O", 0.295, 0.5049, 0.8317], ["Ti", 0.1327, 0.5213, 0.8479], ["O", 0.5918, 0.927, 0.5746], ["O", 0.6936, 0.209, 0.5067], ["O", 0.2337, 0.0212, 0.9472], ["Ti", 0.2246, 0.6552, 0.9339], ["O", 0.4512, 0.6183, 0.6535], ["O", 0.2415, 0.9659, 0.5827], ["O", 0.7516, 0.2646, 0.6674], ["O", 0.5576, 0.1922, 0.7138], ["O", 0.0039, 0.9234, 0.5062], ["Ti", 0.863, 0.907, 0.9283], ["O", 0.6561, 0.6376, 0.5862], ["O", 0.3113, 0.2526, 0.9629], ["O", 0.1874, 0.2015, 0.6065], ["O", 0.037, 0.4892, 0.8916], ["O", 0.6903, 0.6738, 0.8778], ["Ti", 0.5424, 0.3596, 0.5957], ["O", 0.6429, 0.3041, 0.8141], ["Ti", 0.6268, 0.1531, 0.8275], ["O", 0.0891, 0.8508, 0.852], ["O", 0.0917, 0.1826, 0.9759], ["O", 0.0805, 0.6789, 0.5875], ["Ti", 0.1138, 0.6944, 0.6414], ["O", 0.4043, 0.9074, 0.674], ["Ti", 0.2756, 0.7861, 0.8392], ["O", 0.9951, 0.9831, 0.9213], ["Ti", 0.3819, 0.3799, 0.9194], ["O", 0.229, 0.3148, 0.5197], ["Ti", 0.9055, 0.9844, 0.5468], ["O", 0.1913, 0.7209, 0.7971], ["O", 0.1938, 0.7987, 0.5196], ["Ti", 0.0309, 0.7593, 0.8086], ["O", 0.1441, 0.3667, 0.8297], ["O", 0.7927, 0.8792, 0.6555], ["Ta", 0.1947, 0.1778, 0.932], ["Ti", 0.1509, 0.6516, 0.5371], ["O", 0.75, 0.9924, 0.9525], ["O", 0.2432, 0.7875, 0.6421], ["Ti", 0.3362, 0.4113, 0.5333], ["O", 0.0854, 0.4255, 0.7342], ["O", 0.9187, 0.3484, 0.9644], ["Ti", 0.6805, 0.0768, 0.5292], ["O", 0.511, 0.4788, 0.5572], ["O", 0.7612, 0.7917, 0.7327], ["O", 0.1316, 0.802, 0.9393], ["O", 0.9195, 0.2505, 0.5941], ["Ta", 0.4797, 0.0576, 0.6952], ["O", 0.9, 0.0849, 0.6433], ["O", 0.0439, 0.8367, 0.7607], ["Ti", 0.4427, 0.5595, 0.849], ["O", 0.1609, 0.0841, 0.8779], ["O", 0.4436, 0.0934, 0.9314], ["O", 0.1242, 0.624, 0.9793], ["O", 0.5953, 0.0358, 0.6515], ["Ti", 0.9713, 0.4935, 0.7615], ["Ti", 0.316, 0.3421, 0.8284], ["O", 0.41, 0.3414, 0.7812], ["O", 0.0633, 0.5881, 0.4981], ["Ti", 0.6275, 0.6066, 0.9245]]}, "definitions": "The barrier for holes is the channel's valence edge less the insulator's, and that for electrons is the insulator's conduction edge less the channel's. By our own rule, the glass's valence edge passes over one filled level for every 20 anions, which in oxides usually puts it 0.2 to 0.7 eV under the highest, and with nitrogen can put it further. Its conduction edge passes over up to as many empty levels that are spread over fewer than ten atoms.", "run_times": ["r²SCAN and HSE06 on the channel's crystal in our DFT code (8 atoms): 322 s on 16 vCPUs (Intel Xeon).", "melt, quench and vibrations of the glass with PET-MAD, 6 runs (107 atoms): 2,342 to 2,543 s each on 4 vCPUs (AMD EPYC).", "r²SCAN relaxation of the glass in our DFT code, 6 runs (107 atoms): 296 to 766 s each on 16 vCPUs (AMD EPYC).", "levels of the glass in our DFT code, once with HSE06 and twice with dielectric-dependent PBE0, 6 runs (107 atoms): 340 to 568 s each on 16 vCPUs (AMD EPYC, Intel Xeon).", "melt and quench of the insulator on the channel with PET-MAD, 10 runs (234 atoms): 878 to 1,435 s each on 16 vCPUs (AMD EPYC, Intel Xeon).", "r²SCAN relaxation of the stack in our DFT code, 10 runs (234 atoms): 280 to 949 s each on 16 vCPUs (Intel Xeon)."]}